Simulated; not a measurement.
{"material": "amorphous As₂₆S₇₄", "nominal_atomic_percent": {"As": 26.0, "S": 74.0}, "how_its_cells_were_made": "A learned potential (a NEP) cooled 6 melts of about 100 atoms (starting temperature 1200 K) at 0.7 K/ps, under 0.3 GPa, and another, PET-MAD, annealed them. VASP, in r²SCAN+rVV10 without spin, then relaxed each glass's atoms and volume at 0 K. The melts were cooled under a load, which was chosen to bring six trial glasses near their measured densities. So fast a quench leaves more disorder than a real glass has, and the composition may really crystallise or unmix.", "cell": "Number 3 of 6. One cell's values scatter about the glass's.", "atoms_in_the_cell": {"As": 26, "S": 74}, "structure": {"method": "A learned potential's quench, last relaxed in r²SCAN+rVV10 by our DFT code.", "cubic_cell_side_angstrom": 13.931, "positions_angstrom": {"As": [[11.7, 4.91, 0.19], [2.16, 11.64, 4.09], [11.46, 13.67, 2.96], [10.09, 6.69, 9.02], [3.98, 1.49, 6.95], [2.24, 5.33, 3.52], [7.77, 11.89, 13.27], [5.2, 5.12, 10.94], [13.67, 8.53, 13.84], [8.43, 3.78, 7.46], [3.93, 0.95, 13.28], [0.69, 3.86, 11.2], [2.37, 3.89, 7.71], [12.82, 2.97, 3.6], [8.24, 5.47, 11.62], [7.23, 0.8, 0.35], [13.66, 9.58, 3.15], [1.64, 1.13, 4.41], [2.03, 13.67, 11.01], [11.66, 1.03, 0.05], [2.23, 6.25, 0.02], [7.23, 13.47, 7.27], [10.89, 11.63, 12.66], [12.24, 9.18, 7.38], [2.33, 11.36, 8.05], [1.99, 8.24, 9.98]], "S": [[0.95, 2.5, 2.74], [9.38, 1.86, 6.64], [11.27, 7.28, 3.43], [6.75, 2.69, 1.55], [1.92, 1.67, 7.97], [13.56, 10.47, 1.06], [7.77, 6.73, 1.61], [6.66, 9.65, 5.37], [11.2, 9.48, 11.91], [5.63, 11.86, 9.78], [9.53, 4.18, 0.24], [2.4, 13.51, 2.87], [4.61, 7.22, 11.62], [9.06, 3.41, 10.94], [13.78, 11.54, 4.26], [6.48, 4.7, 4.8], [4.2, 6.5, 1.11], [7.03, 5.88, 9.74], [9.18, 0.41, 8.09], [6.0, 1.13, 12.42], [13.31, 3.76, 5.7], [6.69, 9.86, 13.13], [10.45, 4.7, 7.96], [12.74, 0.02, 10.45], [12.77, 10.97, 8.78], [6.54, 11.59, 4.64], [12.26, 7.4, 8.82], [9.3, 2.64, 12.84], [1.94, 5.0, 9.67], [9.59, 11.4, 0.59], [7.96, 8.66, 4.18], [8.09, 8.45, 12.66], [4.62, 3.47, 7.88], [13.93, 13.78, 12.13], [6.63, 8.03, 2.64], [4.14, 12.82, 8.89], [3.87, 6.43, 6.0], [3.47, 2.4, 4.9], [13.19, 3.24, 9.55], [9.04, 12.06, 11.41], [9.06, 7.89, 0.47], [11.43, 9.32, 3.6], [11.7, 5.61, 11.94], [12.3, 1.02, 4.64], [10.03, 9.7, 7.69], [13.24, 9.52, 11.84], [7.02, 1.69, 3.33], [13.03, 13.72, 1.34], [11.91, 1.89, 10.44], [13.52, 5.78, 5.41], [3.13, 1.71, 11.26], [1.51, 8.2, 7.73], [4.24, 7.97, 9.74], [8.17, 12.58, 5.39], [12.92, 3.03, 0.06], [10.29, 1.34, 1.85], [5.87, 6.46, 5.87], [7.07, 11.45, 8.33], [0.14, 11.98, 7.62], [13.7, 5.95, 11.81], [0.89, 6.15, 1.9], [1.98, 8.47, 13.5], [9.19, 7.9, 7.27], [11.57, 6.51, 5.32], [3.2, 12.78, 12.73], [8.42, 4.75, 5.36], [2.01, 10.48, 10.18], [2.9, 9.47, 6.96], [5.34, 0.51, 3.21], [3.02, 7.33, 4.32], [4.0, 4.75, 2.14], [6.44, 4.79, 12.81], [5.81, 13.28, 1.53], [2.83, 12.65, 5.99]]}}, "density": {"method": "The volume that VASP's r²SCAN+rVV10 gave after the learned potential's quench.", "known_error": "It was about 4% under the measured density in 32 chalcogenide glasses and films.", "g_per_cm3": 2.65}, "thermal_conductivity": {"method": "Calculated by the harmonic theory of Allen and Feldman, in r²SCAN+rVV10 without spin, by our plane-wave PAW DFT code. That relaxed the cell's atoms again at its volume, to 0.003 eV/Å, and found its force constants by perturbation theory, at 300 eV and Γ. They were interpolated to 4×4×4 wavevectors, with the long-ranged forces of the Born charges. A mode's diffusivity sums its couplings to the others by the heat flux, and we gave that sum's delta function a Gaussian's standard deviation of 0.59 meV, which is four spacings of the lower half of the modes. The modes have Bose–Einstein statistics, and the structure is frozen at every temperature. Anharmonicity, the long free paths of sound waves, any electrons' heat and a film's interfaces are left out.", "known_error": "It usually reads low, and it failed its check on changes. For about 35 chalcogenide glasses and films at room temperature, it gave a median of about 0.75 of the measured value, and 0.6 to 1.15 for eight in ten. Most bulk selenides read about 0.7, as did Ge₂Sb₂Te₅, the best-measured film, while one laboratory's films and two Te-rich glasses mostly read high. It followed the changes among bulk Ge–Ga–Se glasses, but among like tellurides it did worse than assuming none. Other temperatures are unchecked, and many such glasses soften or crystallise below 600 K.", "at_300_k_w_per_m_k": 0.17, "along_x_y_and_z_at_300_k_w_per_m_k": [0.187, 0.179, 0.143], "by_temperature_w_per_m_k": {"100 K": 0.144, "150 K": 0.157, "200 K": 0.164, "250 K": 0.168, "300 K": 0.17, "400 K": 0.172, "500 K": 0.173, "600 K": 0.174}}, "dielectric_response": {"method": "Perturbation theory in r²SCAN+rVV10 by our DFT code, on one shifted k-point, with the ions' part from the harmonic modes at Γ. One soft mode can dominate that part in a cell.", "known_error": "These weren't checked against measurements, and defect levels in a quenched cell's gap can inflate them. In 99 chalcogenide cells the electronic constant was a median 6% above that of a method in VASP, and the static one 9%.", "electronic_dielectric_constant": 5.54, "static_dielectric_constant": 7.29, "mean_born_charges_e": {"As": 1.89, "S": -0.67}}, "run_times": ["r²SCAN+rVV10 relaxation, perturbation theory with a field and Allen–Feldman sums in our DFT code (100 atoms): 649 s on 16 vCPUs (AMD EPYC)."]}